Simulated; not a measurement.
{"formula": "HfTiSi2", "space_group": "Pmc2_1", "property": "optical response and colour of a metal", "method": {"name": "r²SCAN", "program": "dft", "known_error": "In our tests on 21 metals, its reflectance near 633 nm missed the measured one by 4 percentage points in the median, but by 19 to 28 in copper, TiN and AuAl₂, and in an earlier test by 38 in VN."}, "notes": ["The spectrum is that of independent particles, without local fields or spin–orbit coupling. The free electrons' damping isn't calculated, but taken as 0.1 eV. The transitions between bands are smeared by 0.1 eV, and their lifetimes, which would smooth peaks and dips, are left out.", "A reflectance is a flat surface's at normal incidence, and the colour is that of its mirror reflection in daylight. They and ε are means over polarisations. The film is free-standing and has that mean ε, and the sunlight is AM1.5G. The sphere is far smaller than the wavelength, and a value for a range is a mean over photon energy.", "The lowest plasmon is taken as the first energy at which ε₁ rises through zero with an ε₂ under 2, or under 5 if that zero is sharp. The strongest peak of energy loss can lie far higher. Over 8 eV ε₁ often grazes zero, so the plasmon can be many eV wide, and another zero could have counted. Its energy hasn't been tested against measurement."], "values": {"unscreened_plasma_energy_of_free_electrons_eV": 2.61, "least_unscreened_plasma_energy_over_polarisations_eV": 2.55, "polarisation_of_plasmon_and_onset": "none, as they are those of the mean ε", "lowest_plasmon_eV": 18.82, "interband_onset_eV": null, "reflectance_percent": {"450 nm": 44, "550 nm": 47, "633 nm": 51, "650 nm": 51}, "permittivity_at_633_nm": {"ε1": 1.4, "ε2": 18}, "interband_ε2": {"0.5 eV": 71, "0.75 eV": 47, "1 eV": 39, "1.25 eV": 31, "1.5 eV": 26, "2 eV": 17, "3 eV": 15, "5 eV": 13}, "colour_CIELAB": {"L*": 74, "a*": 2, "b*": 3, "C*": 4}, "sunlight_absorbed_by_an_opaque_piece_percent": 46, "daylight_through_a_10_nm_film_percent": 28, "width_of_hyperbolic_range_eV": 0.0, "absorption_of_a_small_sphere_in_water_um2_per_um3": {"400 to 700 nm": 14, "700 to 1350 nm": 5.1}, "mean_interband_ε2_from_800_to_2500_nm": 41}, "structure": {"cell": {"a": 3.703, "b": 5.122, "c": 6.718}, "sites": [["Hf", "2a", 0, 0.1218, 0], ["Ti", "2b", 0.5, 0.3747, 0.3514], ["Si", "2a", 0, 0.3958, 0.6314], ["Si", "2b", 0.5, 0.1144, 0.7179]], "relaxed_in": "r²SCAN", "starting_structure": "a calculated one from the Alexandria database"}, "ground_state": {"method": "r²SCAN", "program": "dft", "energy_above_hull_meV_per_atom": 29, "magnetic_order": "none"}, "notes_on_the_results": {"notes": ["The free electrons' plasma energy is 2.61 eV (2.7 along a, 2.5 along b and 2.6 along c). The mean ε₁ first rises through zero at 0.32 eV, but with an ε₂ of 99 that is too damped to count as a plasmon. The lowest zero that is sharp, or has little loss, is the plasmon at 18.82 eV.", "The mean ε₂ of the transitions between bands is already over 1 at 0.3 eV, the lowest energy that is looked at, so no onset is given. A clear window, in which it stays under 1 just above the plasmon, is looked for only where the plasmon lies under 5 eV.", "At 633 nm, depending on the polarisation, it reflects 51% along a, 52% along b and 49% along c, a contrast of 3 points.", "The absorption of a small sphere of it in water has no strong, clear peak between 0.5 and 5 eV, but rises to 37 μm² per μm³ by 5 eV. The sphere's plasmon needs ε₁ near −3.5 and a small ε₂.", "From 5.51 eV to 6.26 eV, ε₁ is negative for one polarisation and positive for another, and that is the widest of several such stretches. But to count as hyperbolic it has to be larger in size than ε₂ in both, and no such range is 0.05 eV wide. Within that stretch it comes nearest at 6.00 eV, where ε is −1.2 + 13i along a, 1.1 + 11i along b and 0.20 + 11i along c.", "The remaining notes are on the crystal's structure and ground state.", "Another structure of this formula, one from OQMD in space group Pmn2_1, lies 17 meV per atom below the crystal."]}, "run_times": {"this_property": ["r²SCAN single point with independent-particle optics (8 atoms, 450 k-points, 225-point k-mesh for the optics, 106 bands, k·p interpolation between the k-points): 2.5 min on 4 vCPUs (Intel Xeon)."]}}